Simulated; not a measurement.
{"film": "amorphous GeSe", "gas": "N₂", "method": "Plane-wave PAW DFT in VASP 6.6.1, at Γ, in fixed periodic cells with one neutral molecule or atom of the gas. The learned potential PET-MAD-S 1.6, with D3, proposed the sites and paths, and chose the optimiser's steps. Any structure here was then relaxed on r²SCAN+rVV10's own forces, with a cutoff of 400 eV and VASP's standard PAW datasets for most non-metals. Those settings also gave the vibrations, and leave multiple bonds such as N₂'s about 1% too long. Energies are single points at those structures, with more accurate datasets and a cutoff of 600 eV, in r²SCAN+rVV10, rev-vdW-DF2, PBE0-D3(BJ) and r²SCAN. The last lacks long-range dispersion, and any of them may prefer another site or path than the first's. Spin is assumed to be absent. Energies have no zero-point or thermal term, unless they say so.", "cells": "The film is modelled by 6 periodic cells, with no surface, which were chosen from 10 for a low energy and a wide gap. First a learned NEP potential quenched them from the melt at a median of about 0.5 K/ps under 0.3 GPa, and the learned PET-MAD-S 1.6 annealed those. r²SCAN, in an earlier build of our DFT code, then aged each by keeping whichever of over 100 local disturbances lowered it, and r²SCAN+rVV10 relaxed it to zero stress. This case tried 5 of them, with their atoms relaxed again in VASP.", "check_against_measurements": "This case has no verdict of its own. r²SCAN+rVV10's medians, with zero-point energy, were compared with measurements by marks that were set beforehand. For He, Ne, H₂, O₂, Ar and N₂ in plain, melt-quenched amorphous SiO₂ they're 0.07 eV from silica glass's heats of solution on average, and five bind too strongly. That passes the mark of 0.1 eV, but is 64% of their mean size, so it shows little more than that they're small. SiO₂ of ordinary density that was built by bond switching does the same.", "known_errors": "These are in r²SCAN+rVV10, with percentages of the values' mean size. A case's cells scatter by 0.12 eV (33%) on average, as a standard deviation, so a median of five is itself rough. In cells of 22 films, nearly all of light elements, eight k-points, relaxing at the final settings, or single points in a second code (our DFT code) each moved the value by at most 0.006 eV (under 2%) on average, as did eight copies of the cell with one molecule, in the learned potential. A harder search from another seed found a site more than 0.05 eV lower in 1 of 30 cells, by 0.38 eV (57% of that one).", "film_alone": {"atoms_in_a_cell": {"Ge": 52, "Se": 52}, "density_g_per_cm3": 4.74, "median_gap_at_Γ_eV": {"r²SCAN+rVV10": 0.9, "rev-vdW-DF2": 0.73, "PBE0-D3(BJ)": 1.92, "r²SCAN": 0.91}}, "definitions": "A cell's energy of solution is that of moving one molecule or atom from the vacuum to the lowest site found in that cell, and is negative where it binds. The gas has to stay whole, with no new covalent bond, though it may bind to a metal's ion, and H₂O, NH₃, HF and H₂ to any cation. The potential relaxed it from dozens of starts in each cell, and r²SCAN+rVV10 from the lowest few of those. A real film also has rare sites that cells so small lack, which could hold the first of a gas more tightly. The gas's vibrations are harmonic, with the film held. One whose force constant is negative or under 0.05 eV/Å² is listed as soft, and is raised to that wherever it's used. The film's strain energy is that of its atoms as they stand, with the gas taken away, minus the relaxed film's. Two of the film's atoms count as bonded up to 0.33 Å beyond their covalent radii's sum, but not a metal to a metal, Si or Ge, nor two cations that only share an edge. A bond is listed as broken or made only if their distance also changes by more than 0.5 Å.", "cells_with_a_value": 5, "free_gas_in_r²SCAN+rVV10": {"bonds_Å": [1.111], "wavenumbers_per_cm": [2500]}, "median_energy_of_solution_eV": {"r²SCAN+rVV10": 0.22, "rev-vdW-DF2": 0.24, "PBE0-D3(BJ)": 0.18, "r²SCAN": 0.5}, "methods_with_dispersion_agree": {"on_the_sign": true, "spread_eV": 0.06, "as_a_percent_of_r²SCAN+rVV10's": 27}, "r²SCAN+rVV10's_median_with_the_gas's_zero-point_energy_eV": 0.26, "by_cell": {"cell 1": {"energy_above_the_free_gas_eV": {"r²SCAN+rVV10": -0.26, "rev-vdW-DF2": -0.23, "PBE0-D3(BJ)": -0.28, "r²SCAN": -0.01}, "r²SCAN+rVV10": {"zero-point_energy_above_the_free_gas's_eV": 0.03, "gas's_wavenumbers_per_cm": [50, 80, 100, 100, 120, 2470], "gas's_bonds_Å": [1.113], "nearest_contacts_Å": "N···Ge 3.27, N···Ge 3.35, N···Se 3.48, N···Se 3.52, N···Se 3.53, N···Ge 3.55", "gas's_Bader_charge": -0.06, "from_its_centre_to_the_untouched_film's_nearest_atom_Å": 3.33, "film's_largest_move_Å": "Se 0.18", "film's_strain_energy_eV": 0.02, "film's_bonds_changed": "none", "gas's_atoms_from_its_centre_Å": "N 0.05 -0.12 0.54; N -0.05 0.12 -0.54", "film's_atoms_within_4_Å_of_that_centre": "Se -2.08 -2.76 -0.44; Ge 1.98 -1.64 2.70; Se 3.28 0.16 1.81; Se -1.74 2.58 2.19; Se 2.87 0.80 -2.38; Se -3.52 0.86 -1.32; Se 0.96 3.74 -0.19; Ge -0.46 -1.35 3.61; Se 2.15 -3.22 0.90"}}, "cell 2": {"energy_above_the_free_gas_eV": {"r²SCAN+rVV10": 0.29, "rev-vdW-DF2": 0.34, "PBE0-D3(BJ)": 0.24, "r²SCAN": 0.56}, "r²SCAN+rVV10": {"zero-point_energy_above_the_free_gas's_eV": 0.04, "gas's_wavenumbers_per_cm": [80, 120, 140, 200, 210, 2430], "gas's_bonds_Å": [1.116], "nearest_contacts_Å": "N···Se 2.94, N···Se 2.95, N···Se 3.06, N···Ge 3.10, N···Se 3.25, N···Se 3.27", "gas's_Bader_charge": -0.11, "from_its_centre_to_the_untouched_film's_nearest_atom_Å": 2.8, "film's_largest_move_Å": "Se 0.35", "film's_strain_energy_eV": 0.15, "film's_bonds_changed": "none", "gas's_atoms_from_its_centre_Å": "N -0.06 -0.26 -0.49; N 0.06 0.26 0.49", "film's_atoms_within_4_Å_of_that_centre": "Se -2.77 -1.12 0.28; Se 2.77 1.41 0.43; Se 2.20 -2.25 -1.03; Ge -0.29 3.32 -0.78; Ge -0.15 -1.16 3.23; Se -2.17 2.61 0.88; Se -2.00 1.05 -2.73; Se 1.95 1.15 -2.93"}}, "cell 3": {"energy_above_the_free_gas_eV": {"r²SCAN+rVV10": -0.2, "rev-vdW-DF2": -0.21, "PBE0-D3(BJ)": -0.24, "r²SCAN": 0.04}, "r²SCAN+rVV10": {"zero-point_energy_above_the_free_gas's_eV": 0.02, "gas's_wavenumbers_per_cm": [40, 70, 80, 110, 110, 2480], "gas's_bonds_Å": [1.113], "nearest_contacts_Å": "N···Ge 3.35, N···Se 3.44, N···Se 3.48, N···Se 3.49, N···Se 3.61, N···Se 3.67", "gas's_Bader_charge": -0.05, "from_its_centre_to_the_untouched_film's_nearest_atom_Å": 3.34, "film's_largest_move_Å": "Se 0.19", "film's_strain_energy_eV": 0.02, "film's_bonds_changed": "none", "gas's_atoms_from_its_centre_Å": "N 0.50 0.24 0.08; N -0.50 -0.24 -0.08", "film's_atoms_within_4_Å_of_that_centre": "Se 0.94 -2.52 2.10; Se 0.87 1.46 -3.16; Ge -3.28 0.33 1.70; Se -1.43 1.20 3.21; Se 1.86 -3.11 -1.09; Se 1.83 3.45 -0.07; Se -3.22 2.22 0.12; Se -1.55 -2.32 -2.82"}}, "cell 4": {"energy_above_the_free_gas_eV": {"r²SCAN+rVV10": 0.4, "rev-vdW-DF2": 0.55, "PBE0-D3(BJ)": 0.18, "r²SCAN": 0.67}, "r²SCAN+rVV10": {"zero-point_energy_above_the_free_gas's_eV": 0.04, "gas's_wavenumbers_per_cm": [70, 100, 120, 170, 190, 2430], "gas's_bonds_Å": [1.116], "nearest_contacts_Å": "N···Ge 2.95, N···Se 3.10, N···Se 3.14, N···Ge 3.21, N···Ge 3.22, N···Se 3.39", "gas's_Bader_charge": -0.11, "from_its_centre_to_the_untouched_film's_nearest_atom_Å": 2.22, "film's_largest_move_Å": "Se 1.04", "film's_strain_energy_eV": 0.32, "part_of_that_which_stays_once_the_film_is_relaxed_without_the_gas_eV": 0.09, "film's_bonds_changed": {"broken": {"Ge–Se": 2}}, "gas's_atoms_from_its_centre_Å": "N 0.46 -0.22 0.22; N -0.46 0.22 -0.22", "film's_atoms_within_4_Å_of_that_centre": "Se 0.97 2.92 0.51; Ge 0.23 -3.15 0.41; Se -0.56 -1.00 -3.07; Ge 1.20 -2.50 -1.92; Ge -3.09 -1.62 -0.14; Se -2.35 -1.16 2.36; Se 0.60 -0.44 3.72; Se -2.92 2.43 0.54; Ge -0.38 -2.56 2.96; Se 3.80 0.97 -0.40; Ge -1.08 3.82 -0.20"}}, "cell 5": {"energy_above_the_free_gas_eV": {"r²SCAN+rVV10": 0.22, "rev-vdW-DF2": 0.24, "PBE0-D3(BJ)": 0.23, "r²SCAN": 0.5}, "r²SCAN+rVV10": {"zero-point_energy_above_the_free_gas's_eV": 0.04, "gas's_wavenumbers_per_cm": [100, 110, 140, 160, 200, 2430], "gas's_bonds_Å": [1.116], "nearest_contacts_Å": "N···Ge 3.07, N···Se 3.11, N···Se 3.12, N···Se 3.13, N···Se 3.22, N···Se 3.24", "gas's_Bader_charge": -0.12, "from_its_centre_to_the_untouched_film's_nearest_atom_Å": 2.87, "film's_largest_move_Å": "Se 0.51", "film's_strain_energy_eV": 0.18, "film's_bonds_changed": "none", "gas's_atoms_from_its_centre_Å": "N 0.31 0.43 0.17; N -0.31 -0.43 -0.17", "film's_atoms_within_4_Å_of_that_centre": "Se -1.77 -0.50 2.76; Ge 0.38 0.73 3.23; Se 3.26 -0.53 0.53; Se -1.46 0.01 -3.04; Se -1.28 3.07 0.61; Se 1.24 2.51 -2.14; Ge 2.17 -1.10 2.61; Se 0.23 -3.60 -0.37; Ge 0.57 -2.97 2.08; Se -3.12 -2.08 -0.78; Se 2.30 -1.65 -2.78; Ge 0.00 -1.66 -3.62"}}}, "run_times": ["r²SCAN+rVV10 relaxation and vibrations of the free gas, in VASP (2 atoms): 443 s on 16 vCPUs (Intel Xeon).", "single points in r²SCAN+rVV10, then rev-vdW-DF2, then r²SCAN, then PBE0-D3(BJ), in VASP, 16 runs (2 to 106 atoms): 156 to 11,564 s each on 16 vCPUs (AMD EPYC, Intel Xeon).", "r²SCAN+rVV10 relaxation of the film alone, in VASP, 13 runs (104 atoms): 705 to 6,101 s each on 16 vCPUs (AMD EPYC, Intel Xeon).", "the search for sites and paths with the learned potential PET-MAD-S 1.6, 5 runs (106 atoms): 2,855 to 7,646 s each on 16 vCPUs (AMD EPYC, Intel Xeon).", "r²SCAN+rVV10 relaxation of the gas at a site, in VASP, 13 runs (106 atoms): 839 to 4,412 s each on 16 vCPUs (AMD EPYC, Intel Xeon).", "r²SCAN+rVV10 search for the saddle at a top, in VASP, 45 runs (106 atoms): 1,793 to 15,697 s each on 16 vCPUs (AMD EPYC, Intel Xeon).", "r²SCAN+rVV10 relaxations from both sides of the highest top, in VASP, 7 runs (106 atoms): 5,216 to 11,841 s each on 16 vCPUs (AMD EPYC, Intel Xeon).", "single points in r²SCAN+rVV10, in VASP, 10 runs (104 atoms): 998 to 2,185 s each on 16 vCPUs (AMD EPYC, Intel Xeon).", "r²SCAN+rVV10 vibrations of the gas in the held film, in VASP, 10 runs (106 atoms): 2,763 to 5,334 s each on 16 vCPUs (AMD EPYC, Intel Xeon)."]}